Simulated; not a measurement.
{"material": "P6₃/mmc Ti₂GaN(0001) on Pnma NiSi(111)", "family": "joints between two conductors", "design": {"substrate": "NiSi", "film": "Ti2GaN", "fit": 1}, "method": "One abrupt interface between two stoichiometric slabs in vacuum, at 0 K, with the film strained to the substrate. Indices are on the axes of each space group's standard setting. Each crystal was relaxed beforehand in r²SCAN+rVV10 in VASP. The learned potential PET-MAD ranked its faces and endings, and with D3 chose the arrangement, and but for magnetic metals and some other magnets set the film's thinning and inner displacements and each slab's far face, which DFT holds as they are. r²SCAN+rVV10 in our DFT code (PAW, 480 eV, dipole correction) relaxed up to 6 Å on each side of the interface, and the same atoms of each slab alone, for up to three pairs of endings. The values are those of the pair with the highest work of separation less the cost of its two cuts, which is the potential's less what the bare slabs gain in DFT.", "check_against_measurements": {"summary": "The works were compared with published values for 30 pairs. The 6 pairs of solid elements, whose values rest on estimated surface energies, were 0.27 J/m² off (root mean square), but the 24 of a metal on a carbide, nitride or boride, mostly measured as liquid drops and then raised by 28% (the median by which the solid metals' calculated surface energies exceed their liquids' measured surface tensions), were 1.3 J/m² too high on average, and their differences hardly beat predicting none (1.15 against 1.26 J/m²). The work functions of 41 faces, nearly all of elements, were 0.31 eV off, and 0.11 eV too low on average. Works between other compounds, and the distance, are unchecked. About a fifth of the library was added after this comparison: most of its magnets, ordered alloys and semimetals, every crystal of over 24 atoms, and those with Pr, Nd or a noble gas.", "properties": {"work of separation": {"bar": "missed, with an error in a change of 1.18 J/m², against a bar of 0.45 and 1.44 for predicting no change", "least_change_taken_as_resolved": "1.45 J/m²"}, "contact potential": {"bar": "missed, with an error in a change of 0.41 eV, against a bar of 0.30 and 0.82 for predicting no change", "least_change_taken_as_resolved": "0.45 eV"}}}, "warnings": ["Nothing tests how far the two crystals would react in time, or whether this interface could be grown. Other faces, endings or oxygen contents can give very different values."], "caution": "Some of these results are doubtful; see the notes after them.", "substrate": {"formula": "NiSi", "space_group": "Pnma", "lattice_lengths_A": [5.109, 3.329, 5.567], "face": "(111)", "cells_in_the_ending": 1, "outer_planes_before_relaxing": "Ni, NiSi at 0.8 Å, NiSi₂ at 1.2 Å, Si at 1.5 Å (the cut goes through a plane of Ni₂, and leaves it partly filled, with Ni)", "on_the_relaxed_bare_face": "each element's outermost atom lies at a depth of 0.0 Å for Ni and 0.3 Å for Si", "bare_work_function_eV": 4.78}, "film": {"formula": "Ti2GaN", "space_group": "P6_3/mmc", "lattice_lengths_A": [2.993, 2.993, 13.243], "face": "(0001)", "cells_in_the_ending": 1, "outer_planes_before_relaxing": "Ti, N at 1.2 Å, Ti at 2.3 Å", "on_the_relaxed_bare_face": "each element's outermost atom lies at a depth of 0.0 Å for Ti, 1.1 Å for N and 4.4 Å for Ga", "note": "The lattice lengths are the unstrained crystal's, and the bare levels the strained film's.", "bare_work_function_eV": 4.89}, "fit": "14 cells of Ti₂GaN(0001) on 3 of NiSi(111), with [11-20] along [1-10], in 113.9 Å² and 232 atoms; the film is strained by +4.9% and +0.0% in the plane and −1.3% along its normal", "values": {"work_of_separation_J_per_m2": 4.46, "shortest_distance_across_A": 2.31, "contact_potential_eV": 0.12}, "standard_errors": {"work_of_separation_J_per_m2": 0.01, "contact_potential_eV": 0.02, "shortest_distance_across_A": 0.05}, "definitions": {"work_of_separation_J_per_m2": "The energy to part the interface into two relaxed slabs, with the film still strained.", "shortest_distance_across_A": "The shortest distance between an atom of the substrate and one of the film.", "contact_potential_eV": "The film's work function less the substrate's, on the bare faces that join.", "standard_errors": "Rough allowances for tied endings, a field in a slab, charge in r²SCAN's bands or a semimetal's gap on the k-mesh. They aren't statistical, and leave out the method's own error."}, "search": ["the learned potential PET-MAD, with D3's dispersion, relaxed 96 placings of 6 pairs of endings, and has a work of separation of 5.02 J/m² for this one", "NiSi ends, before relaxing and in one cell of its face, in Ni, NiSi at 0.8 Å, NiSi₂ at 1.2 Å, Si at 1.5 Å (the cut goes through a plane of Ni₂, and leaves it partly filled, with Ni)", "Ti₂GaN ends, before relaxing and in one cell of its face, in Ti, N at 1.2 Å, Ti at 2.3 Å"], "other_endings": ["in the same DFT with NiSi ending in NiSi, NiSi₂ at 0.4 Å, Si at 0.8 Å, Ni₂ at 1.6 Å, which ranks 0.09 J/m² behind: contact potential +0.07 eV and work of separation 4.48 J/m², with a bare work function of 4.83 eV for NiSi and Ti–Si nearest across (its joined cell's furthest atom, of Si, moved 0.79 Å)", "in the same DFT with NiSi ending in Ni₂, NiSi at 1.1 Å, NiSi₂ at 1.4 Å, Si at 1.8 Å, which ranks 0.17 J/m² behind: contact potential +0.38 eV and work of separation 4.39 J/m², with a bare work function of 4.51 eV for NiSi and Ti–Ni nearest across (its joined cell's furthest atom, of Si, moved 1.00 Å)", "another pair of endings ties with the first, in this ranking or in the potential's alone, so its values could have come first"], "bonding": "shortest distance across 2.31 Å (Ti–Ni, the film's atom first); contacts within 1.17 times their covalent radii and 0.7 Å of both atoms' shortest: Ti–Ni 18.4 per nm² at 2.31–3.11 Å, Ti–Si 25.5 per nm² at 2.49–3.12 Å", "structure": {"cell_A": [[6.098, 0.0, 0.0], [0.647, 18.679, 0.0], [0.0, 0.0, 38.4]], "symbols": "Ni Si Ni Si Si Ni Si Ni Ni Si Ni Si Si Ni Si Ni Ni Si Ni Si Si Ni Si Ni Ni Si Ni Si Si Ni Si Ni Ni Si Ni Si Si Ni Si Ni Ni Si Ni Si Si Ni Si Ni Ni Si Ni Si Si Ni Si Ni Ni Si Ni Si Si Ni Si Ni Ni Si Ni Si Si Ni Si Ni Ni Si Ni Si Si Ni Si Ni Ni Si Ni Si Si Ni Si Ni Ni Si Ni Si Si Ni Si Ni Ni Si Ni Si Si Ni Si Ni Ni Si Ni Si Si Ni Si Ni Ni Si Ni Si Si Ni Si Ni Ga Ti N Ti Ga Ti N Ti Ga Ti N Ti Ga Ti N Ti Ga Ti N Ti Ga Ti N Ti Ga Ti N Ti Ga Ti N Ti Ga Ti N Ti Ga Ti N Ti Ga Ti N Ti Ga Ti N Ti Ga Ti N Ti Ga Ti N Ti Ga Ti N Ti Ga Ti N Ti Ga Ti N Ti Ga Ti N Ti Ga Ti N Ti Ga Ti N Ti Ga Ti N Ti Ga Ti N Ti Ga Ti N Ti Ga Ti N Ti Ga Ti N Ti Ga Ti N Ti Ga Ti N Ti Ga Ti N Ti", "substrate_atoms": 120, "positions_from_the_learned_potential_A": [[2.74, 0.94, 7.31], [4.91, 1.41, 7.6], [1.16, 18.52, 7.92], [3.22, 4.42, 7.93], [0.89, 5.05, 7.79], [5.4, 3.55, 8.19], [1.11, 2.14, 8.26], [3.31, 2.45, 9.12], [4.89, 18.64, 9.33], [0.36, 0.31, 10.08], [0.26, 5.0, 10.23], [4.96, 3.25, 10.44], [2.5, 4.21, 10.44], [1.09, 2.46, 10.61], [2.8, 0.92, 10.8], [5.03, 1.24, 11.56], [4.19, 4.99, 11.82], [0.33, 5.29, 12.53], [2.04, 3.76, 12.74], [0.64, 2.0, 12.88], [4.29, 3.0, 12.94], [2.88, 1.24, 13.08], [2.78, 5.94, 13.3], [0.75, 0.02, 14.02], [5.98, 3.74, 14.31], [2.1, 4.01, 15.04], [3.91, 2.55, 15.34], [2.48, 0.69, 15.35], [6.12, 1.76, 15.57], [2.8, 6.25, 15.6], [4.64, 4.75, 15.85], [0.7, 5.19, 16.43], [1.85, 2.31, 16.75], [4.12, 2.58, 18.0], [0.07, 1.54, 18.2], [2.21, 6.27, 18.08], [2.28, 0.53, 18.11], [4.97, 4.94, 18.18], [0.78, 3.77, 18.2], [2.88, 4.32, 17.27], [0.92, 7.17, 7.31], [3.09, 7.63, 7.6], [4.8, 6.07, 7.92], [1.4, 10.65, 7.93], [5.17, 11.27, 7.79], [3.58, 9.78, 8.19], [5.39, 8.37, 8.26], [1.5, 8.68, 9.12], [2.42, 6.19, 9.33], [4.64, 6.53, 10.08], [4.54, 11.23, 10.23], [3.14, 9.47, 10.44], [0.69, 10.43, 10.44], [5.37, 8.68, 10.61], [0.99, 7.14, 10.8], [3.22, 7.47, 11.56], [2.38, 11.22, 11.82], [4.62, 11.51, 12.53], [6.32, 9.99, 12.74], [4.92, 8.22, 12.88], [2.48, 9.23, 12.94], [1.07, 7.46, 13.08], [0.96, 12.16, 13.3], [4.99, 6.21, 14.02], [4.17, 9.98, 14.3], [6.36, 10.37, 15.03], [1.95, 8.8, 15.14], [0.54, 7.09, 15.33], [4.15, 7.96, 15.36], [1.04, 12.45, 15.57], [2.74, 10.94, 15.77], [4.95, 11.31, 16.58], [5.77, 8.78, 16.62], [1.9, 9.08, 17.38], [3.79, 7.69, 17.74], [6.43, 12.45, 18.1], [5.93, 6.94, 18.0], [2.48, 11.39, 18.0], [4.17, 9.83, 18.19], [6.38, 10.19, 18.43], [5.2, 13.39, 7.31], [1.27, 13.86, 7.6], [2.98, 12.29, 7.92], [5.68, 16.88, 7.93], [3.35, 17.5, 7.79], [1.77, 16.01, 8.19], [3.57, 14.59, 8.26], [5.78, 14.9, 9.12], [0.61, 12.41, 9.33], [2.82, 12.76, 10.08], [2.72, 17.45, 10.23], [1.33, 15.7, 10.44], [4.97, 16.66, 10.44], [3.56, 14.91, 10.61], [5.27, 13.37, 10.8], [1.4, 13.7, 11.56], [6.66, 17.44, 11.82], [2.8, 17.74, 12.53], [4.51, 16.21, 12.74], [3.1, 14.45, 12.88], [0.66, 15.45, 12.94], [5.35, 13.69, 13.08], [5.24, 18.39, 13.3], [3.22, 12.46, 14.01], [2.37, 16.24, 14.27], [4.7, 16.48, 15.01], [6.42, 15.0, 15.4], [4.94, 13.24, 15.38], [2.53, 14.23, 15.29], [4.7, 0.02, 15.45], [1.05, 17.23, 15.86], [3.34, 17.46, 16.56], [4.21, 14.98, 16.69], [6.35, 15.14, 17.93], [1.95, 13.83, 17.39], [5.36, 18.59, 17.65], [4.02, 13.05, 17.98], [1.28, 17.6, 18.14], [2.68, 15.82, 18.15], [4.84, 16.64, 18.46], [2.14, 12.19, 31.09], [0.64, 11.3, 28.95], [2.2, 10.41, 27.83], [2.11, 12.19, 26.7], [0.62, 11.29, 24.58], [2.17, 12.2, 22.47], [2.3, 10.39, 21.33], [0.75, 11.32, 20.39], [3.54, 14.86, 31.09], [2.04, 13.96, 28.95], [3.6, 13.08, 27.83], [3.51, 14.85, 26.7], [2.02, 13.96, 24.58], [3.51, 14.83, 22.46], [3.63, 13.11, 21.34], [2.04, 13.94, 20.07], [4.93, 17.53, 31.09], [3.44, 16.63, 28.95], [5.0, 15.74, 27.83], [4.91, 17.52, 26.7], [3.42, 16.63, 24.58], [4.89, 17.54, 22.49], [4.99, 15.74, 21.39], [3.37, 16.69, 20.38], [5.19, 12.19, 31.09], [3.69, 11.3, 28.95], [5.25, 10.41, 27.83], [5.16, 12.19, 26.7], [3.67, 11.29, 24.58], [5.2, 12.2, 22.48], [5.31, 10.4, 21.39], [3.82, 11.34, 20.27], [6.58, 14.86, 31.09], [5.08, 13.96, 28.95], [0.55, 13.08, 27.83], [6.56, 14.85, 26.7], [5.07, 13.96, 24.58], [6.56, 14.84, 22.48], [0.58, 13.12, 21.38], [5.14, 13.98, 20.16], [1.89, 17.53, 31.09], [6.48, 16.63, 28.95], [1.95, 15.74, 27.83], [1.86, 17.52, 26.7], [6.47, 16.63, 24.58], [1.84, 17.53, 22.52], [1.94, 15.71, 21.4], [6.49, 16.61, 20.29], [2.64, 1.51, 31.09], [1.14, 0.62, 28.95], [3.35, 18.41, 27.83], [2.62, 1.51, 26.7], [1.12, 0.62, 24.58], [2.6, 1.53, 22.47], [3.33, 18.45, 21.41], [1.09, 0.58, 20.33], [4.04, 4.18, 31.09], [2.54, 3.29, 28.95], [4.1, 2.4, 27.83], [4.01, 4.18, 26.7], [2.52, 3.29, 24.58], [3.97, 4.19, 22.43], [4.04, 2.4, 21.36], [2.49, 3.25, 20.1], [5.69, 1.51, 31.09], [4.19, 0.62, 28.95], [6.4, 18.41, 27.83], [5.66, 1.51, 26.7], [4.17, 0.62, 24.58], [5.62, 1.51, 22.46], [6.33, 18.4, 21.37], [4.11, 0.67, 20.1], [0.99, 4.18, 31.09], [5.59, 3.29, 28.95], [1.05, 2.4, 27.83], [0.97, 4.18, 26.7], [5.57, 3.29, 24.58], [0.95, 4.18, 22.44], [1.03, 2.4, 21.35], [5.52, 3.26, 20.25], [2.39, 6.85, 31.09], [0.89, 5.96, 28.95], [2.45, 5.07, 27.83], [2.37, 6.85, 26.7], [0.87, 5.96, 24.58], [2.36, 6.85, 22.39], [2.42, 5.05, 21.27], [0.81, 5.91, 20.17], [3.79, 9.52, 31.09], [2.29, 8.63, 28.95], [3.85, 7.74, 27.83], [3.76, 9.52, 26.7], [2.27, 8.62, 24.58], [3.79, 9.49, 22.44], [3.85, 7.75, 21.27], [2.33, 8.69, 20.02], [5.44, 6.85, 31.09], [3.94, 5.96, 28.95], [5.5, 5.07, 27.83], [5.41, 6.85, 26.7], [3.92, 5.96, 24.58], [5.41, 6.84, 22.42], [5.45, 5.05, 21.34], [3.88, 5.99, 20.15], [0.74, 9.52, 31.09], [5.34, 8.63, 28.95], [0.8, 7.74, 27.83], [0.72, 9.52, 26.7], [5.32, 8.62, 24.58], [0.76, 9.49, 22.45], [0.83, 7.74, 21.26], [5.36, 8.62, 20.18]], "relaxed_positions_A": [[2.74, 0.94, 7.31], [4.91, 1.41, 7.6], [1.16, 18.52, 7.92], [3.22, 4.42, 7.93], [0.89, 5.05, 7.79], [5.4, 3.55, 8.19], [1.11, 2.14, 8.26], [3.31, 2.45, 9.12], [4.89, 18.64, 9.33], [0.36, 0.31, 10.08], [0.26, 5.0, 10.23], [4.96, 3.25, 10.44], [2.5, 4.21, 10.44], [1.09, 2.46, 10.61], [2.8, 0.92, 10.8], [5.03, 1.24, 11.56], [4.19, 4.99, 11.82], [0.33, 5.29, 12.53], [2.04, 3.76, 12.74], [0.64, 2.0, 12.88], [4.29, 3.0, 12.94], [2.88, 1.24, 13.08], [2.78, 5.94, 13.3], [0.76, 0.03, 14.03], [5.99, 3.74, 14.3], [2.13, 4.05, 15.04], [3.91, 2.55, 15.29], [2.5, 0.71, 15.38], [6.12, 1.77, 15.54], [2.82, 6.26, 15.62], [4.67, 4.76, 15.87], [0.73, 5.18, 16.48], [1.81, 2.36, 16.73], [4.1, 2.59, 18.07], [0.01, 1.51, 18.2], [2.26, 6.22, 18.16], [2.23, 0.55, 18.1], [4.95, 5.0, 18.23], [0.75, 3.76, 18.24], [2.91, 4.3, 17.27], [0.92, 7.17, 7.31], [3.09, 7.63, 7.6], [4.8, 6.07, 7.92], [1.4, 10.65, 7.93], [5.17, 11.27, 7.79], [3.58, 9.78, 8.19], [5.39, 8.37, 8.26], [1.5, 8.68, 9.12], [2.42, 6.19, 9.33], [4.64, 6.53, 10.08], [4.54, 11.23, 10.23], [3.14, 9.47, 10.44], [0.69, 10.43, 10.44], [5.37, 8.68, 10.61], [0.99, 7.14, 10.8], [3.22, 7.47, 11.56], [2.38, 11.22, 11.82], [4.62, 11.51, 12.53], [6.32, 9.99, 12.74], [4.92, 8.22, 12.88], [2.48, 9.23, 12.94], [1.07, 7.46, 13.08], [0.96, 12.16, 13.3], [4.99, 6.22, 14.02], [4.17, 10.0, 14.29], [6.38, 10.36, 15.03], [1.97, 8.79, 15.16], [0.55, 7.08, 15.34], [4.19, 7.97, 15.39], [1.06, 12.46, 15.55], [2.77, 10.96, 15.79], [5.0, 11.31, 16.61], [5.83, 8.78, 16.65], [1.96, 9.11, 17.41], [3.82, 7.68, 17.78], [6.46, 12.43, 18.14], [6.0, 6.95, 18.04], [2.52, 11.4, 18.04], [4.23, 9.84, 18.25], [6.43, 10.16, 18.48], [5.2, 13.39, 7.31], [1.27, 13.86, 7.6], [2.98, 12.29, 7.92], [5.68, 16.88, 7.93], [3.35, 17.5, 7.79], [1.77, 16.01, 8.19], [3.57, 14.59, 8.26], [5.78, 14.9, 9.12], [0.61, 12.41, 9.33], [2.82, 12.76, 10.08], [2.72, 17.45, 10.23], [1.33, 15.7, 10.44], [4.97, 16.66, 10.44], [3.56, 14.91, 10.61], [5.27, 13.37, 10.8], [1.4, 13.7, 11.56], [6.66, 17.44, 11.82], [2.8, 17.74, 12.53], [4.51, 16.21, 12.74], [3.1, 14.45, 12.88], [0.66, 15.45, 12.94], [5.35, 13.69, 13.08], [5.24, 18.39, 13.3], [3.23, 12.46, 14.0], [2.38, 16.23, 14.28], [4.72, 16.5, 15.01], [6.44, 15.0, 15.41], [4.95, 13.23, 15.39], [2.54, 14.22, 15.3], [4.74, 0.02, 15.48], [1.08, 17.22, 15.88], [3.36, 17.47, 16.58], [4.21, 14.98, 16.66], [6.38, 15.18, 17.92], [1.95, 13.83, 17.4], [5.32, 18.53, 17.7], [4.04, 13.07, 18.03], [1.29, 17.55, 18.18], [2.74, 15.77, 18.19], [4.83, 16.59, 18.51], [2.1, 12.19, 31.16], [0.6, 11.3, 29.03], [2.16, 10.41, 27.9], [2.08, 12.19, 26.78], [0.59, 11.3, 24.66], [2.15, 12.21, 22.55], [2.27, 10.39, 21.4], [0.72, 11.31, 20.45], [3.5, 14.86, 31.16], [2.0, 13.97, 29.03], [3.56, 13.08, 27.9], [3.48, 14.86, 26.78], [1.98, 13.97, 24.66], [3.49, 14.84, 22.52], [3.61, 13.11, 21.4], [2.0, 13.96, 20.13], [4.9, 17.53, 31.16], [3.4, 16.64, 29.03], [4.96, 15.75, 27.9], [4.88, 17.53, 26.78], [3.38, 16.63, 24.66], [4.86, 17.56, 22.56], [4.96, 15.76, 21.47], [3.35, 16.7, 20.42], [5.15, 12.19, 31.16], [3.65, 11.3, 29.03], [5.21, 10.41, 27.9], [5.13, 12.19, 26.78], [3.63, 11.3, 24.66], [5.17, 12.22, 22.56], [5.29, 10.4, 21.47], [3.79, 11.33, 20.34], [6.55, 14.86, 31.16], [5.05, 13.97, 29.03], [0.51, 13.08, 27.9], [6.53, 14.86, 26.78], [5.03, 13.97, 24.66], [6.54, 14.85, 22.54], [0.56, 13.13, 21.45], [5.12, 14.0, 20.2], [1.85, 17.53, 31.16], [6.45, 16.64, 29.03], [1.91, 15.75, 27.9], [1.83, 17.53, 26.78], [6.43, 16.63, 24.66], [1.82, 17.53, 22.58], [1.9, 15.73, 21.45], [6.43, 16.65, 20.35], [2.6, 1.52, 31.16], [1.1, 0.63, 29.03], [3.31, 18.42, 27.9], [2.58, 1.52, 26.78], [1.09, 0.62, 24.66], [2.57, 1.54, 22.52], [3.31, 18.46, 21.46], [1.06, 0.61, 20.36], [4.0, 4.19, 31.16], [2.5, 3.3, 29.03], [4.06, 2.41, 27.9], [3.98, 4.19, 26.78], [2.49, 3.29, 24.66], [3.97, 4.19, 22.51], [4.04, 2.41, 21.43], [2.47, 3.29, 20.15], [5.65, 1.52, 31.16], [4.15, 0.63, 29.03], [6.36, 18.42, 27.9], [5.63, 1.52, 26.78], [4.14, 0.62, 24.66], [5.61, 1.52, 22.53], [6.31, 18.42, 21.42], [4.07, 0.7, 20.12], [0.95, 4.19, 31.16], [5.55, 3.3, 29.03], [1.02, 2.41, 27.9], [0.93, 4.19, 26.78], [5.54, 3.29, 24.66], [0.95, 4.18, 22.52], [1.01, 2.41, 21.39], [5.5, 3.28, 20.3], [2.35, 6.86, 31.16], [0.85, 5.97, 29.03], [2.41, 5.08, 27.9], [2.33, 6.85, 26.78], [0.84, 5.96, 24.66], [2.35, 6.86, 22.49], [2.42, 5.06, 21.36], [0.82, 5.94, 20.25], [3.75, 9.53, 31.16], [2.25, 8.63, 29.03], [3.81, 7.75, 27.9], [3.73, 9.52, 26.78], [2.24, 8.63, 24.66], [3.77, 9.5, 22.52], [3.84, 7.76, 21.36], [2.31, 8.67, 20.08], [5.4, 6.86, 31.16], [3.9, 5.97, 29.03], [5.46, 5.08, 27.9], [5.38, 6.85, 26.78], [3.89, 5.96, 24.66], [5.4, 6.84, 22.51], [5.45, 5.06, 21.42], [3.89, 6.0, 20.24], [0.7, 9.53, 31.16], [5.3, 8.63, 29.03], [0.76, 7.75, 27.9], [0.68, 9.52, 26.78], [5.28, 8.63, 24.66], [0.75, 9.49, 22.53], [0.82, 7.75, 21.35], [5.35, 8.62, 20.26]], "largest_force_eV_per_A": 0.039}, "notes_on_the_results": {"warnings": ["The joined cell has rearranged, moving an atom of Ni in NiSi by 1.9 Å, and another search could end elsewhere."]}, "run_times": ["structure search with the learned potential PET-MAD and D3 (232 atoms): 782 s on 16 vCPUs (AMD EPYC).", "r²SCAN+rVV10 relaxation of a slab in our DFT code, 7 runs (112 to 232 atoms): 323 to 2,858 s each on 16 vCPUs (Intel Xeon).", "r²SCAN+rVV10 single point of a slab in our DFT code, 3 runs (232 atoms): 280 to 544 s each on 60 vCPUs (AMD EPYC, Intel Xeon).", "r²SCAN+rVV10 single point of a slab in our DFT code, 4 runs (112 to 120 atoms): 135 to 203 s each on 16 vCPUs (Intel Xeon)."]}